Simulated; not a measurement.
{"step": "CH3OH* + Cl* → CH3O* + HCl*", "covered_by": "Cl*, 6 in the cell, or 6.0 a nm²", "face": "Rh(111)", "about": "Part of a network of reactions for the thermal atomic layer deposition of Rh on itself. The slab was cut from the crystal at rev-vdW-DF2's lattice (a = 3.811 Å), and is 6.6 Å thick, with its lowest 50% of atoms held. In rev-vdW-DF2's tests of this slab with Cl, CO and an adatom, a finer k-mesh than the energies' moved an energy of adsorption by up to 0.01 eV (0.6%), a wider cell (where the site was the same) by 0.04 eV (2.1%), and more held layers by 0.06 eV (3.0%), where the percentages are of those energies' mean size. The clean slab has no moment in rev-vdW-DF2, but r²SCAN+rVV10 has a magnetic state that is 3 meV an atom lower, which isn't used.", "method": "Plane-wave PAW DFT in our DFT code. rev-vdW-DF2 made the structures and vibrations, from starts that learned potentials proposed, and r²SCAN+rVV10, optB88-vdW and RPBE are single points on those structures. optB88-vdW is close kin to rev-vdW-DF2, so their agreement shows little. RPBE has no dispersion, so it binds large fragments too weakly, to the slab and to each other. A star marks what is adsorbed. Energies are electronic, with no zero-point energy unless they say so. PET-MAD ran with D3 dispersion. The slab is Rh64, with its lowest 32 atoms held, in a cell of 1.01 nm² by 25 Å, with a dipole correction. Its k-mesh is 2×2 shifted for structures and 3×3 shifted for energies, which are extrapolated from a Gaussian smearing of 0.2 eV. Each energy had a search for lower electronic states. rev-vdW-DF2's also tested for a magnet, and the other methods have spin only where it found one. In a bond or a structure the slab's atoms are marked (s) and the layer's (l), and z is from the slab's highest atom under the layer alone. Atoms count as bonded within 1.22 times the sum of their covalent radii plus 0.1 Å, and hollows of different stacking aren't told apart. Wavenumbers are with the slab held still, so by the reduced mass the stretch of a bond to one of its atoms is too low, by up to about half where that atom is much the lighter. The layer is held still too, so the stretch of a heavy atom's bond to one of its light atoms can be several times too low. The layer's copies are spectators, and whatever the equation names is added to them. Every structure has that same count, which stay whole on the slab but are arranged anew, and its energy is taken against the layer alone, as its own search arranged it, which needn't be the lowest way. What is added can squeeze the spectators into the rest of a small cell, which can cost more than on a wide face at this coverage. Only a metal atom that is added, bare or in a complex, may bond to spectators, and not if one of its ligands is their like. Any other bond to one counts as another species, and so as another step. Whether such a layer would form, or last at a process's temperature, isn't tested here. Each reactant and product is at its lowest found, in a cell of its own with the whole layer.", "the_layer_alone_in_rev-vdW-DF2": {"copies_by_their_bonds": {"Cl to 3 Rh": 4, "Cl to 2 Rh": 2}}, "search": "The learned potential PET-MAD began 18 scans and 40 guesses with the bonds half made, tried tops in 32 further arrangements of the spectators, and refined the lowest. DFT tried 3 of its lowest paths, and a lower one may exist. Moves between sites, of the spectators too, are taken to be faster than the step.", "known_errors": ["Against 15 barriers of small molecules on Ru, Rh, Ir and NiAl, derived from measurements (three are those of functionals that match molecular beams, one of them RPBE), the mean absolute error was 0.41 eV (46% of the mean size) in rev-vdW-DF2, 0.50 (55%) in r²SCAN+rVV10, 0.35 (39%) in optB88-vdW and 0.16 (18%) in RPBE. On average rev-vdW-DF2 put the 7 from the gas 0.56 eV (77%) too low, the 5 splittings on the surface 0.29 eV (31%) too low and the 3 recombinations 0.28 eV (22%) too high. In rev-vdW-DF2, 29 differences between them of over 0.2 eV (0.87 on average) were 58% off, and 86% had the right sign. So rev-vdW-DF2 missed our pass mark (0.2 eV and 25%, with differences under 50% off and 85% right in sign). RPBE met it. Trends between faces are barely tested. No measured case had a halogen, a precursor or a large ligand, or was on Mo or a silicide.", "That check is of clean faces. Among spectators only two values were checked, water's binding among O on Ru and CO's barrier to burning among O on Rh (with 0.44 of a layer, against the measured 0.5), and the mean absolute error was 0.18 eV (20% of the mean size) in rev-vdW-DF2, 0.33 (37%) in r²SCAN+rVV10, 0.18 (21%) in optB88-vdW and 0.27 (30%) in RPBE. These are too few for a pass.", "A lower arrangement may exist. A fragment that is no step's reactant has seldom had such a start.", "Of 161 random states and tops on covered faces, a search twice as long from another seed found one lower by over 0.1 eV for 29 (18%), by 1.12 eV at most, and only a higher one for 25. It found one for 1 of the 2 that had none.", "In 14 random cases with no spin in the narrower cells, VASP's r²SCAN+rVV10 gave the saddles' heights over their two ends within 0.008 eV of this program's on average (1.0% of their mean size), and 0.04 eV at worst."], "outcome": "The top is a saddle that was converged on DFT's forces, with a negative curvature along its mode. DFT relaxations from its two sides gave the structures before and after it. Those could stop at 0.05 eV/Å, so either may be a shelf and no true minimum.", "top_above_the_reactants_eV": {"covered": {"rev-vdW-DF2": 1.63, "r²SCAN+rVV10": 1.85, "optB88-vdW": 1.58, "RPBE": 1.48, "range": "0.37 eV, 23% of their mean size (0.27 eV without RPBE)"}}, "top_above_the_products_eV": {"covered": {"rev-vdW-DF2": 0.52, "r²SCAN+rVV10": 0.66, "optB88-vdW": 0.49, "RPBE": 0.32, "range": "0.34 eV, 68% of their mean size (0.17 eV without RPBE)"}}, "reaction_energy_eV": {"covered": {"rev-vdW-DF2": 1.11, "r²SCAN+rVV10": 1.19, "optB88-vdW": 1.09, "RPBE": 1.16, "range": "0.10 eV, 9% of their mean size (0.10 eV without RPBE)", "signs": "agree"}, "clean": {"rev-vdW-DF2": 1.32, "r²SCAN+rVV10": 1.44, "optB88-vdW": 1.28, "RPBE": 1.33}}, "rates": {"about": "By transition-state theory, at kT/h over the highest in free energy of the top and the two sides, with no tunnelling, diffusion or count of equivalent paths. Where two fragments meet, a constant is per site, and is to be multiplied by both coverages. The adsorbate's atoms vibrate harmonically on a rigid slab, with imaginary modes and those under 50 cm⁻¹ raised to that, which understates the entropy of what is loosely bound. They leave out the layer's own vibrations and the entropy of its arrangements.", "°C": [200, 300, 400], "forward": {"rev-vdW-DF2_zero_point_change_to_the_top_eV": -0.14, "rev-vdW-DF2_prefactor_over_the_top_at_300_°C_per_s": "1.7e+13", "log10_rate_constant_per_s": {"rev-vdW-DF2": [-2.7, 0.1, 2.1], "r²SCAN+rVV10": [-5.0, -1.8, 0.5], "optB88-vdW": [-2.2, 0.5, 2.5], "RPBE": [-1.0, 1.5, 3.3], "range": [4.0, 3.3, 2.8], "range_without_RPBE": [2.8, 2.3, 2.0]}}, "backward": {"rev-vdW-DF2_zero_point_change_to_the_top_eV": -0.02, "rev-vdW-DF2_prefactor_over_the_top_at_300_°C_per_s": "1.5e+13", "log10_rate_constant_per_s": {"rev-vdW-DF2": [7.8, 8.7, 9.4], "r²SCAN+rVV10": [6.2, 7.5, 8.4], "optB88-vdW": [8.1, 9.0, 9.6], "RPBE": [9.9, 10.5, 11.0], "range": [3.7, 3.0, 2.6], "range_without_RPBE": [1.9, 1.5, 1.2]}}}, "in_rev-vdW-DF2": {"apart": {"CH3OH*": "O to 1 Rh", "Cl*": "Cl to 2 Rh", "CH3O*": "O to 3 Rh", "HCl*": "Cl to 1 Rh"}, "along_the_path": {"before": {"eV_against_the_top_on_the_structures_mesh": -1.33, "parting_O5–H6_Å": 1.0, "forming_H6–Cl7_Å": 1.92, "bonded": "O to 1 Rh; Cl to 1 Rh"}, "top": {"eV_against_the_top_on_the_structures_mesh": 0.0, "parting_O5–H6_Å": 2.03, "forming_H6–Cl7_Å": 1.31, "bonded": "O to 2 Rh"}, "after": {"eV_against_the_top_on_the_structures_mesh": -0.08, "parting_O5–H6_Å": 3.07, "forming_H6–Cl7_Å": 1.31, "bonded": "O to 3 Rh"}}, "at_the_top": {"bonds_to_the_slab_Å": {"O5–Rh(s)": [2.12, 2.13]}, "own_bonds_Å": {"C1–H2": 1.1, "C1–H3": 1.1, "C1–H4": 1.1, "C1–O5": 1.44, "H6–Cl7": 1.31}, "bader_charge_e": -0.41, "bader_charges_e": {"C1": 0.44, "H2": 0.04, "H3": 0.05, "H4": 0.04, "O5": -0.96, "H6": 0.3, "Cl7": -0.32}, "work_function_eV": {"the_layer_alone": 5.45, "with_it": 5.62}, "wavenumbers_cm-1": "37i 41 62 79 110 171 243 267 272 343 460 935 1103 1110 1392 1410 1423 2566 2928 3005 3037", "to_the_nearest_spectators_Å": ["H4–Cl(l) 2.49", "H3–Cl(l) 2.95", "C1–Cl(l) 3.56"]}}, "notes": ["The clean face's top is no saddle."], "run_times": ["a search for a fragment's layers with the learned potential PET-MAD (80 atoms): 1,320 s on 16 vCPUs (AMD EPYC).", "anneals by molecular dynamics, and relaxations with a learned potential, and not DFT (70 atoms): 82 s on one shared H100.", "relaxations with a learned potential, and not DFT (70 atoms): 1 s on one shared H100.", "rev-vdW-DF2 relaxation of a slab in our DFT code, 4 runs (70 atoms): 43 to 54 s each on 16 vCPUs (AMD EPYC).", "rev-vdW-DF2 single point on a slab in our DFT code, with a search for lower electronic states, 4 runs (70 to 77 atoms): 23 to 1,120 s each on 16 vCPUs (AMD EPYC, Intel Xeon).", "a search for a fragment's poses with the learned potential PET-MAD (70 atoms): 238 s on 16 vCPUs (AMD EPYC).", "a search for a step's saddles with the learned potential PET-MAD, 2 runs (71 to 77 atoms): 2,657 to 3,471 s each on 16 vCPUs (AMD EPYC, Intel Xeon).", "a search for a fragment's poses among spectators with the learned potential PET-MAD (76 atoms): 412 s on 16 vCPUs (AMD EPYC).", "rev-vdW-DF2 search for a saddle and its ends in our DFT code, with the learned potential PET-MAD choosing the steps (77 atoms): 756 s on 16 vCPUs (AMD EPYC).", "r²SCAN+rVV10 single point on a slab in our DFT code, with a search for lower electronic states, 2 runs (70 to 77 atoms): 138 to 1,033 s each on 16 vCPUs (AMD EPYC, Intel Xeon).", "optB88-vdW single point on a slab in our DFT code, with a search for lower electronic states, 2 runs (70 to 77 atoms): 42 to 112 s each on 16 vCPUs (AMD EPYC).", "RPBE single point on a slab in our DFT code, with a search for lower electronic states, 2 runs (70 to 77 atoms): 34 to 92 s each on 16 vCPUs (AMD EPYC).", "rev-vdW-DF2 force constants of an adsorbate by finite differences in our DFT code, 2 runs (77 atoms): 368 to 377 s each on 16 vCPUs (AMD EPYC, Intel Xeon)."]}